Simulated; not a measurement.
{"formula": "C7H7N3", "space_group": "Pca2_1", "property": "effective masses", "method": {"name": "r²SCAN+rVV10 without spin–orbit coupling or phonons, as the bare bands' conductivity masses, averaged over each edge's carriers at 300 K", "program": "The DFT code and BoltzTraP2 26.3.1"}, "notes": ["A carrier's mass is the harmonic mean over directions.", "The distance to the next band is the least at one k-point, among the states within 0.1 eV of the edge.", "The remaining notes are on the crystal's structure and ground state.", "In a crystal of molecules, the gap in r²SCAN+rVV10 was typically 35 to 45% narrower than by G₀W₀ in our tests."], "caution": "Some of these results are doubtful; see the notes after them.", "structure": {"cell": {"a": 17.129, "b": 4.69, "c": 7.909}, "sites": [["C", "4a", 0.068, 0.1181, 0], ["C", "4a", 0.0846, 0.339, 0.1178], ["C", "4a", 0.1295, -0.0052, 0.9088], ["C", "4a", 0.161, 0.4303, 0.1365], ["C", "4a", 0.2056, 0.0858, 0.9287], ["C", "4a", 0.2016, 0.4128, 0.5594], ["C", "4a", 0.2218, 0.3073, 0.0422], ["H", "4a", 0.0153, 0.148, 0.403], ["H", "4a", 0.0272, 0.5199, 0.6563], ["H", "4a", 0.0392, 0.6254, 0.2846], ["H", "4a", 0.0485, 0.9228, 0.5589], ["H", "4a", 0.1169, 0.8208, 0.8229], ["H", "4a", 0.1734, 0.6033, 0.2231], ["H", "4a", 0.2524, -0.0111, 0.8569], ["N", "4a", 0.0075, 0.9649, 0.4707], ["N", "4a", 0.0245, 0.4491, 0.217], ["N", "4a", 0.1388, 0.5035, 0.5711]], "relaxed_in": "r²SCAN+rVV10", "starting_structure": "a measured one from the Crystallography Open Database"}, "values": {"electron_mass_mₑ": 1.8, "electron_masses_by_direction_mₑ": {"along a": 0.94, "along b": 2.5, "along c": 4.1}, "electron_density_of_states_mass_mₑ": 2.0, "effective_density_of_conduction_states_at_300_K_per_cm3": 7.4e+19, "conduction_bottom_at": "Γ", "distance_to_the_next_conduction_band_eV": 0.06, "hole_mass_mₑ": 3.8, "hole_masses_by_direction_mₑ": {"along b": 2.7, "along c": 2.8, "along a": 20}, "hole_density_of_states_mass_mₑ": 3.8, "effective_density_of_valence_states_at_300_K_per_cm3": 1.9e+20, "valence_top_at": "Γ", "distance_to_the_next_valence_band_eV": 0.0}, "ground_state": {"method": "r²SCAN+rVV10", "program": "dft", "energy_above_hull_meV_per_atom": 174, "magnetic_order": "none"}, "notes_on_the_results": {"notes": ["The remaining notes are on the crystal's structure and ground state.", "Its volume ends 6% smaller and its cell's c ends 8% shorter than in the measured structure from which it began. The calculation leaves out thermal and zero-point expansion."], "on_the_method": {"known_error": "We have no test on crystals of molecules or on bands as narrow as its holes', whose masses depend strongly on the functional, and whose real carriers often hop as small polarons."}}, "run_times": {"this_property": ["r²SCAN+rVV10 single point with band energies, 7 runs (68 atoms, 18 k-points): from 12 s (bands at 24 k-points) to 5.7 min (bands at 320 k-points) on 16 vCPUs, summing to 17 min.", "BoltzTraP2, band interpolation and Boltzmann transport (68 atoms, 8 bands, 454 irreducible k-points): 12 s on 4 vCPUs (AMD EPYC).", "Together these used 4.5 vCPU-hours."]}}